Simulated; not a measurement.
{"formula": "Tl4Ce3ScS8", "space_group": "R-3m", "property": "effective masses", "method": {"name": "r²SCAN+rVV10 without spin–orbit coupling or phonons, as the bare bands' conductivity masses, averaged over each edge's carriers at 300 K", "program": "The DFT code and BoltzTraP2 26.3.1", "known_error": "We have no test on magnets or on bands as narrow as its holes', whose masses depend strongly on the functional, and whose real carriers often hop as small polarons."}, "notes": ["A carrier's mass is the harmonic mean over directions.", "The distance to the next band is the least at one k-point, among the states within 0.1 eV of the edge.", "A density-of-states mass is that of one band with both spins which would hold as many carriers.", "Spin–orbit coupling on its heavy atoms can change the masses markedly.", "Spin–orbit coupling splits a degenerate valence top, and can make the holes' density-of-states mass lighter.", "The moments are held in their order, which a real crystal may have lost at 300 K. Another order, even of nearly the same energy, can halve or double a heavy mass.", "Values are capped at 50 mₑ. A heavier mass is only rough, and the interpolation's noise can make it far too light.", "The calculated cell is nearly 4 copies of a smaller one. That folds the bands, so the next band can be the same one, brought from another wavevector.", "The remaining notes are on the crystal's structure and ground state.", "r²SCAN leaves the 4f electron of trivalent Ce at the Fermi level, which can make an insulator a metal. A partly filled 4f shell has several states in r²SCAN, and a calculation can end in one that is up to 0.1 eV per atom above the lowest.", "Beside the open 4f shell of trivalent Ce, Eu or Yb, the gap in r²SCAN+rVV10 usually opens at the 4f levels, and was 4 to 8 times too narrow in our tests on five oxides.", "r²SCAN+rVV10 can choose the wrong magnetic order, or give one to a crystal that really has none."], "caution": "Some of these results are doubtful; see the notes after them.", "structure": {"cell": {"a": 8.179, "c": 22.206}, "sites": [["Tl", "3a", 0, 0, 0], ["Tl", "9e", 0.5, 0, 0], ["Ce", "9d", 0.5, 0, 0.5], ["Sc", "3b", 0, 0, 0.5], ["S", "6c", 0, 0, 0.2366], ["S", "18h", 0.1563, 0.8437, 0.5664]], "relaxed_in": "r²SCAN+rVV10", "starting_structure": "a calculated one from the Alexandria database"}, "values": {"electron_mass_mₑ": 1.8, "electron_masses_by_direction_mₑ": {"in the ab plane": 1.3, "along c": 13}, "electron_density_of_states_mass_mₑ": 1.9, "effective_density_of_conduction_states_at_300_K_per_cm3": 6.4e+19, "distance_to_the_next_conduction_band_of_its_spin_eV": 0.02, "distance_to_the_conduction_bottom_of_the_other_spin_eV": 0.11, "hole_mass_mₑ": "over 50", "hole_masses_by_direction_mₑ": {"in the ab plane": "over 50", "along c": "over 50"}, "hole_density_of_states_mass_mₑ": 18, "effective_density_of_valence_states_at_300_K_per_cm3": 2e+21, "distance_to_the_next_valence_band_of_its_spin_eV": 0.0, "distance_to_the_valence_top_of_the_other_spin_eV": 1.01}, "ground_state": {"method": "r²SCAN+rVV10", "program": "dft", "energy_above_hull_meV_per_atom": 24, "magnetic_order": "ferromagnetic", "kind_of_order_is_decided_in_this_method": false}, "notes_on_the_results": {"notes": ["Holes: 87 mₑ in the ab plane and 70 along c, with a harmonic mean of 80. Their density-of-states mass, that of one band with both spins which would hold as many carriers as all their valleys do, is 18.4 mₑ. Two bands of one spin meet at the edge, to within 5 meV. The other spin's edge lies about 1.01 eV lower.", "The gap of these bands, 0.64 eV, is well under HSE06's, 2.04, so their edges may be other states than the real ones, or have other shapes.", "The conduction band may be cerium's 4f, which r²SCAN misplaces.", "The remaining notes are on the crystal's structure and ground state.", "The magnetic order is undecided, since the lowest states are too close to rank with confidence."]}, "run_times": {"this_property": ["r²SCAN+rVV10 single point with band energies, 5 runs (16 atoms, 98 k-points, spin-polarised): from 58 s (bands at 19 k-points) to 4.3 min (bands at 320 k-points) on 16 vCPUs, summing to 11 min.", "BoltzTraP2, band interpolation and Boltzmann transport (16 atoms, 15 bands, 173 irreducible k-points): 6 s on 4 vCPUs (Intel Xeon).", "Together these used 3.0 vCPU-hours."]}}